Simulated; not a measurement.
{"formula": "ZrCo3B2", "space_group": "R-3m", "property": "optical response and colour of a metal", "method": {"name": "r²SCAN", "program": "dft", "known_error": "In our tests on 21 metals, its reflectance near 633 nm missed the measured one by 4 percentage points in the median, but by 19 to 28 in copper, TiN and AuAl₂, and in an earlier test by 38 in VN."}, "notes": ["The spectrum is that of independent particles, without local fields or spin–orbit coupling. The free electrons' damping isn't calculated, but taken as 0.1 eV. The transitions between bands are smeared by 0.1 eV, and their lifetimes, which would smooth peaks and dips, are left out.", "A reflectance is a flat surface's at normal incidence, and the colour is that of its mirror reflection in daylight. They and ε are means over polarisations. The film is free-standing and has that mean ε, and the sunlight is AM1.5G. The sphere is far smaller than the wavelength, and a value for a range is a mean over photon energy.", "The lowest plasmon is taken as the first energy at which ε₁ rises through zero with an ε₂ under 2, or under 5 if that zero is sharp. The strongest peak of energy loss can lie far higher. Over 8 eV ε₁ often grazes zero, so the plasmon can be many eV wide, and another zero could have counted. Its energy hasn't been tested against measurement.", "The remaining notes are on the crystal's structure and ground state.", "A measured crystal that otherwise matches it is reported with a distortion to a lower symmetry, which the calculated one lacks.", "r²SCAN puts the magnetic metals Cr, Fe and Co too low in energy beside many of their compounds, so one that has been made can seem unstable, most of all where that element is among its competing phases."], "values": {"unscreened_plasma_energy_of_free_electrons_eV": 3.17, "least_unscreened_plasma_energy_over_polarisations_eV": 2.32, "polarisation_of_plasmon_and_onset": "along c", "lowest_plasmon_eV": 22.07, "interband_onset_eV": null, "reflectance_percent": {"450 nm": 51, "550 nm": 56, "633 nm": 60, "650 nm": 60}, "permittivity_at_633_nm": {"ε1": -2.3, "ε2": 27}, "interband_ε2": {"0.5 eV": 48, "0.75 eV": 41, "1 eV": 37, "1.25 eV": 37, "1.5 eV": 35, "2 eV": 25, "3 eV": 14, "5 eV": 10}, "plasmonic_quality_−ε1/ε2_at_633_nm": 0.09, "colour_CIELAB": {"L*": 80, "a*": 0, "b*": 5, "C*": 5}, "sunlight_absorbed_by_an_opaque_piece_percent": 42, "daylight_through_a_10_nm_film_percent": 20, "width_of_hyperbolic_range_eV": 0.0, "absorption_of_a_small_sphere_in_water_um2_per_um3": {"400 to 700 nm": 14, "700 to 1350 nm": 3.7}, "mean_interband_ε2_from_800_to_2500_nm": 39}, "structure": {"cell": {"a": 8.343, "c": 8.998}, "sites": [["Zr", "3a", 0, 0, 0], ["Zr", "6c", 0, 0, 0.3298], ["Co", "9d", 0.5, 0, 0.5], ["Co", "18h", 0.1659, 0.8341, 0.5274], ["B", "18f", 0.3746, 0, 0]], "relaxed_in": "r²SCAN", "starting_structure": "a measured one from the Crystallography Open Database"}, "ground_state": {"method": "r²SCAN", "program": "dft", "energy_above_hull_meV_per_atom": 47, "magnetic_order": "none"}, "notes_on_the_results": {"notes": ["The free electrons' plasma energy is 3.17 eV (2.3 across c and 4.4 along c). The plasmon is given for light polarised along c, where the crystal conducts best. That polarisation's ε₁ first rises through zero at 0.84 eV, but with an ε₂ of 30 that is too damped to count as a plasmon. The lowest zero that is sharp, or has little loss, is the plasmon at 22.07 eV.", "For light polarised along c, the ε₂ of the transitions between bands is already over 1 at 0.3 eV, the lowest energy that is looked at, so no onset is given. A clear window, in which it stays under 1 just above the plasmon, is looked for only where the plasmon lies under 5 eV.", "The absorption of a small sphere of it in water has no strong, clear peak between 0.5 and 5 eV, but rises to 44 μm² per μm³ by 5 eV. The sphere's plasmon needs ε₁ near −3.5 and a small ε₂.", "From 5.09 eV to 7.08 eV, ε₁ is negative for one polarisation and positive for another, and that is the widest of several such stretches. But to count as hyperbolic it has to be larger in size than ε₂ in both, and no such range is 0.05 eV wide. Within that stretch it comes nearest at 5.72 eV, where ε is 0.89 + 8.1i across c and −4.5 + 12i along c.", "The remaining notes are on the crystal's structure and ground state.", "The crystal's relaxation began in space group R-3 with 18 atoms in the primitive cell, and ended within 0.03 Å of the higher symmetry of space group R-3m."]}, "run_times": {"this_property": ["r²SCAN single point with independent-particle optics (18 atoms, 500 k-points, 122 empty bands): 44 min on 16 vCPUs (AMD EPYC)."]}}